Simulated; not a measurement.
{"film": "amorphous In–Zn oxide (In:Zn = 1:3)", "defect": "an oxygen vacancy", "method": "Plane-wave PAW DFT in VASP 6.6.1, with the potentials In_d, Ga_d_GW, Zn, O and H, at 450 eV, in a periodic amorphous cell of about 72 metal atoms, made self-consistent at the one k-point (¼, ¼, ¼). Each run begins with a rough one in PBEsol, which in a charged cell gives a BRMIX warning, as it starts from neutral atoms. Every run is a single point at a structure that r²SCAN relaxed in our DFT code, in a cell that a learned potential had quenched. A defect's structure is a minimum from a search about one site. It needn't be the lowest there, nor its charge the stable one. The cell has one defect for about 100 O, and a uniform background cancels any charge. Its O are matched to the perfect film's by the least movement, which also names any vacant site, and a distance from the defect is from the nearest of that site and its H. r²SCAN and LAK are meta-GGAs, and HSE06 is a screened hybrid. A hyperfine coupling, as ESR or ENDOR sees it, is between the cell's one unpaired electron and a nucleus, with the atoms at rest, scalar relativity and no spin–orbit coupling. It has an isotropic (Fermi contact) part and a dipolar one, and its principal values include both. The core's polarisation is included for O, and left out for the metals. The nuclear g-factors are 5.586 for ¹H, −0.758 for ¹⁷O, 1.231 for ¹¹⁵In, 1.344 for ⁶⁹Ga and 0.350 for ⁶⁷Zn, from PySCF's table. An atom's spin is that within its own sphere, so the atoms' spins add up to less than one, and H's small sphere holds only about 37% of a neutral H atom's. The spread is the share of the atoms over which the spin lies, by the participation ratio of their spins' sizes. The pattern's standard deviation is that in field of all the ESR lines together, resolved splittings included, from the couplings of all the cell's In, Ga and H, taken as those isotopes, over all directions, at a g of 2 and in a much greater field. It isn't one line's width, and where one nucleus gives most of it, ESR may see separate lines. In, Ga and Zn count as bonded to O within 2.65, 2.35 and 2.5 Å, and to H within 2.45, 2.2 and 2.25, and H to O within 1.3.", "film's_making": "The film is modelled by 7 cubic, periodic and stoichiometric cells of 153 atoms, with no surface and no hydrogen of their own. A learned potential cooled each from a melt, at 30 K/ps from 1,900 to 700 K, at no pressure. Most compositions were cooled more slowly, but those like this one then tend to crystallise. 3 more of this film's cells were dropped for beginning to crystallise. r²SCAN relaxed the cells to zero pressure, though a cube keeps a shear stress of about 1 GPa, and aged them: it put a vacancy (neutral, and +2) or a proton at each O, or a hydride beside each metal atom, relaxed, undid that and relaxed again, and kept any form that was over 0.04 eV lower with no O–O or metal–metal bond. A wider search can still find lower ones. A sputtered or ALD film isn't made so, and its structure may differ.", "known_errors": "Such a form is almost never the stable one, and many sites have none. Of about 2,100, 99% lay over the mean of the two neighbouring charges in HSE06, and a neutral H atom by 1.7 to 3.2 eV. In eight small radicals in r²SCAN, each element's largest principal values were on average within 3% of those of PySCF with all electrons. In another, whose spin lies in a p orbital of O, r²SCAN's isotropic part there was 50% too large, and HSE06's 4%. At a Zn with spin in its d shell, the core's term that is left out can exceed the isotropic coupling. In six defects' cells in r²SCAN, four k-points moved the largest isotropic coupling by at most 3%, though in three the gap closed, so a larger cell, which wasn't tried, might not hold the electron so. LAK's and HSE06's values are at r²SCAN's structure, and would differ at their own. No second code has repeated a film.", "lab_check": "Against the largest principal values at ten nuclei, of interstitial Zn in ZnSe, H in CaF₂, muonium in MgO and the radicals ZnH, GaO and InO, HSE06's median miss was 5%, with eight within 30%, which passes our bars of 15% and three quarters. r²SCAN's was 5%, and LAK's 6%. But the only Ga and In among them, in GaO and InO, were 46 and 68% too small in HSE06, 30 and 44% in r²SCAN, and 10 and 12% in LAK. We found no measured coupling of a vacancy, or in a film.", "series": "Hyperfine couplings: oxygen vacancies in amorphous In–Zn oxide (In:Zn = 1:3)", "cell": {"name": "cell 7, site 129, from a later search", "atoms_with_no_defect": "In18 Zn54 O81", "side_Å": 12.42, "film's_density_g/cm³": 6.03}, "charge": "+1", "metals_about_the_vacant_site_in_the_perfect_film": "InZn3", "atoms_within_4_Å_of_the_defect_or_described_below,_by_their_numbers_in_this_cell,_xyz_in_Å": "the vacant site: 0.00 0.00 0.00; Zn 57: -0.42 0.35 1.77; Zn 32: -1.33 -1.34 -0.69; Zn 36: 1.81 -1.44 -0.59; In 8: -0.38 2.56 -0.29; O 117: 0.30 2.19 1.74; O 89: 0.71 -0.98 2.63; O 95: 2.01 -0.34 -2.17; O 91: -2.32 1.88 0.15; O 141: -0.78 -1.32 -2.62; Zn 59: 0.30 0.16 -3.04; O 126: -0.28 1.96 -2.34; O 151: 3.20 -0.23 0.21; O 142: 1.92 2.59 -0.36; O 116: -3.12 -0.74 -0.45; Zn 64: 2.93 1.16 -1.19; O 144: -0.93 -3.22 -0.70; O 79: 1.75 -2.89 0.64; O 110: -1.88 0.97 2.89; In 7: 2.87 -1.02 2.15; In 9: -4.03 1.36 -0.94", "about_this_form": ["In r²SCAN this form's highest filled level lies over the conduction edge or within 0.6 eV of it, so in a larger cell the band may take its electrons.", "The perfect film here is a lower form of the cell, to which the search for this defect led."], "electrons": "one more than O²⁻, OH⁻, H⁻ and H₂ need", "spin's_spread": {"r²SCAN": 0.142, "LAK": 0.114, "HSE06": 0.101}, "atom_with_the_most_spin_in_its_sphere": {"r²SCAN": "Zn 57", "LAK": "Zn 57", "HSE06": "Zn 57"}, "nuclei,_which_are_any_H_and_the_atoms_with_the_most_spin_or_contact_density": [{"nucleus": "⁶⁷Zn of atom 57", "neighbours": "O at 1.94, 1.94 and 1.98 Å; nearest metal Zn at 2.93 Å", "from_the_defect_Å": 1.85, "in_the_perfect_film": "O at 1.94, 1.94, 1.94 and 2.09 Å; nearest metal In at 2.87 Å", "moved_from_there_Å": 0.15, "spin_in_s,_p_and_d": {"r²SCAN": "0.035 0.031 0.004", "LAK": "0.036 0.034 0.005", "HSE06": "0.039 0.034 0.004"}, "isotropic_coupling_MHz": {"r²SCAN": 158, "LAK": 158, "HSE06": 172}, "principal_values_MHz": {"r²SCAN": [151, 153, 169], "LAK": [150, 153, 172], "HSE06": [164, 166, 184]}}, {"nucleus": "⁶⁷Zn of atom 32", "neighbours": "O at 1.91, 1.92 and 2.00 Å; nearest metal Zn at 3.00 Å", "from_the_defect_Å": 2.01, "in_the_perfect_film": "O at 1.93, 1.97, 1.97 and 2.04 Å; nearest metal Zn at 2.91 Å", "moved_from_there_Å": 0.07, "spin_in_s,_p_and_d": {"r²SCAN": "0.029 0.032 0.007", "LAK": "0.030 0.035 0.008", "HSE06": "0.034 0.036 0.006"}, "isotropic_coupling_MHz": {"r²SCAN": 128, "LAK": 129, "HSE06": 145}, "principal_values_MHz": {"r²SCAN": [121, 124, 141], "LAK": [120, 123, 144], "HSE06": [137, 139, 159]}}, {"nucleus": "¹⁷O of atom 89", "neighbours_(and_how_many_O_each_metal_has)": "Zn at 1.94 Å (3 O), Zn at 2.06 Å (4 O), In at 2.11 Å (5 O), In at 2.22 Å (5 O)", "from_the_defect_Å": 2.9, "in_the_perfect_film": "Zn at 1.94 Å (4 O), Zn at 2.01 Å (4 O), In at 2.08 Å (5 O), In at 2.21 Å (6 O)", "moved_from_there_Å": 0.18, "spin_in_s,_p_and_d": {"r²SCAN": "0.005 0.028 0.000", "LAK": "0.005 0.034 0.000", "HSE06": "0.006 0.027 0.000"}, "isotropic_coupling_MHz": {"r²SCAN": -46.8, "LAK": -48.8, "HSE06": -52.0}, "principal_values_MHz": {"r²SCAN": [-41.0, -41.4, -58.1], "LAK": [-42.4, -42.9, -61.0], "HSE06": [-46.3, -46.3, -63.3]}}, {"nucleus": "¹⁷O of atom 144", "neighbours_(and_how_many_O_each_metal_has)": "Zn at 1.91 Å (4 O), Zn at 1.92 Å (3 O), Zn at 2.12 Å (5 O), Zn at 2.15 Å (5 O)", "from_the_defect_Å": 3.43, "in_the_perfect_film": "Zn at 1.95 Å (4 O), Zn at 1.97 Å (4 O), Zn at 2.08 Å (5 O), Zn at 2.12 Å (5 O)", "moved_from_there_Å": 0.01, "spin_in_s,_p_and_d": {"r²SCAN": "0.002 0.030 0.000", "LAK": "0.002 0.034 0.000", "HSE06": "0.003 0.028 0.000"}, "isotropic_coupling_MHz": {"r²SCAN": -20.2, "LAK": -21.8, "HSE06": -21.7}, "principal_values_MHz": {"r²SCAN": [-14.2, -14.4, -32.1], "LAK": [-15.5, -15.6, -34.1], "HSE06": [-15.8, -16.1, -33.2]}}, {"nucleus": "¹¹⁵In of atom 8", "neighbours": "O at 2.11, 2.14, 2.16, 2.17 and 2.30 Å; nearest metal Zn at 3.02 Å", "from_the_defect_Å": 2.6, "in_the_perfect_film": "O at 2.11, 2.11, 2.26, 2.27, 2.29 and 2.31 Å; nearest metal Zn at 2.87 Å", "moved_from_there_Å": 0.34, "spin_in_s,_p_and_d": {"r²SCAN": "0.004 0.001 0.002", "LAK": "0.003 0.000 0.002", "HSE06": "0.005 0.001 0.002"}, "isotropic_coupling_MHz": {"r²SCAN": 140, "LAK": 87, "HSE06": 147}, "principal_values_MHz": {"r²SCAN": [136, 137, 146], "LAK": [84, 84, 94], "HSE06": [143, 143, 155]}}, {"nucleus": "¹¹⁵In of atom 9", "neighbours": "O at 2.10, 2.16, 2.20, 2.21, 2.35 and 2.52 Å; nearest metal Zn at 3.12 Å", "from_the_defect_Å": 4.36, "in_the_perfect_film": "O at 2.07, 2.17, 2.21, 2.21, 2.34 and 2.47 Å; nearest metal Zn at 3.14 Å", "moved_from_there_Å": 0.04, "spin_in_s,_p_and_d": {"r²SCAN": "0.003 0.000 0.000", "LAK": "0.003 0.000 0.000", "HSE06": "0.004 0.000 0.000"}, "isotropic_coupling_MHz": {"r²SCAN": 103, "LAK": 72, "HSE06": 100}, "principal_values_MHz": {"r²SCAN": [102, 102, 104], "LAK": [72, 72, 73], "HSE06": [100, 100, 102]}}], "ESR_pattern's_standard_deviation_mT": {"whole": {"r²SCAN": 25.6, "LAK": 17.2, "HSE06": 23.7}, "without_the_nucleus_that_adds_most": {"r²SCAN": 21.2, "LAK": 14.7, "HSE06": 18.3}}, "run_times": ["r²SCAN single point with spin, and hyperfine couplings, in VASP (152 atoms): 1,904 s on 16 vCPUs (AMD EPYC).", "LAK single point with spin, and hyperfine couplings, in VASP (152 atoms): 1,371 s on 16 vCPUs (Intel Xeon).", "HSE06 single point with spin, and hyperfine couplings, in VASP (152 atoms): 3,669 s on 32 vCPUs (AMD EPYC)."]}